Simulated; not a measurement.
{"formula": "Co2CrSi", "space_group": "Fm-3m", "property": "magnetic ground state among collinear orders", "method": {"name": "r²SCAN", "program": "dft", "known_error": "On metals of V to Ni other than oxides and halides in our tests, it told rightly whether a magnet has a net moment or is an antiferromagnet in 82 of 96, made strong magnets' net moments 14% too large on average, and gave moments to 13 of 22 that have no magnetic order. Its competing phases and elements may have used any of our builds. Put on one zero, their energies agreed within 0.13 meV per atom in nine of ten, but about one magnetic run in fifty ended in another state."}, "notes": ["The moments are spins alone, and a site's is that within a sphere whose radius is about 0.4 of its atom's shortest bond.", "The polarisation is averaged over about 0.1 eV.", "r²SCAN can give a metal moments that are too large, or that the real one lacks, and can choose the wrong order."], "caution": "Some of these results are doubtful; see the notes after them.", "structure": {"cell": {"a": 5.589}, "sites": [["Co", "8c", 0.25, 0.25, 0.25], ["Cr", "4a", 0, 0, 0], ["Si", "4b", 0.5, 0.5, 0.5]], "relaxed_in": "r²SCAN", "starting_structure": "a calculated one from the Open Quantum Materials Database"}, "values": {"magnetic_order": "ferromagnetic", "kind_of_order_is_decided_in_this_method": true, "net_moment_μB_per_formula_unit": 4.0, "magnetisation_T": 1.07, "site_moments_μB": {"Co": 1.04, "Cr": 2.05, "Si": -0.06}, "spin_polarisation_at_fermi_level_percent": 100, "whole_band_gap_of_the_insulating_spin_eV": 1.7, "list_of_orders": [{"order": "parallel spins", "energy_meV_per_magnetic_atom": 0}, {"order": "spins opposed in 1/4 of the Co–Cr pairs at 2.42 Å and 1/3 of the Co–Co pairs at 2.79 Å", "energy_meV_per_magnetic_atom": 111}, {"order": "spins opposed in 1/4 of the Co–Cr pairs at 2.42 Å and half of the Co–Co pairs at 2.79 Å", "energy_meV_per_magnetic_atom": 119}, {"order": "Co opposed to Cr (spins opposed in all of the Co–Cr pairs at 2.42 Å and none of the Co–Co pairs at 2.79 Å)", "energy_meV_per_magnetic_atom": 228}]}, "ground_state": {"method": "r²SCAN", "program": "dft", "energy_above_hull_meV_per_atom": 0}, "notes_on_the_results": {"notes": ["By their coarse meshes of k-points, the list's energies can be several meV off.", "This is the lowest state found from 14 collinear starts. The list's distances and energies, per Co or Cr atom, are from rougher runs with fewer k-points, on the structure relaxed from parallel spins. With the two compared states relaxed and with the full k-points, the best other state (spins opposed in 1/4 of the Co–Cr pairs at 2.42 Å and half of Co–Co at 2.79 Å) lies 110 meV per Co or Cr atom higher. The list leaves out further states, from +165 up.", "It is a half-metal, with its gap in the minority spin."]}}